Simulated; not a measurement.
{"formula": "Sr2YAu2", "space_group": "P4/mbm", "property": "electric field gradients and quadrupole couplings", "method": {"name": "r²SCAN", "program": "dft", "known_error": "These runs use's own PAW data, which differ from the ground state's."}, "notes": ["The gradients are for atoms at rest. Vzz is the tensor's principal value of largest size. A coupling is the size of eQVzz/h, for the isotope's tabulated quadrupole moment Q (Stone, IAEA, INDC(NDS)-0833, 2021).", "Spin–orbit coupling is left out, which can move the gradients at and beside Au. In our tests it moved some heavy elements' by next to nothing, and Bi's in Bi₂Se₃ by over half."], "caution": "Some of these results are doubtful; see the notes after them.", "structure": {"cell": {"a": 8.013, "c": 4.637}, "sites": [["Sr", "4g", 0.1642, 0.6642, 0], ["Y", "2b", 0, 0, 0.5], ["Au", "4h", 0.3621, 0.8621, 0.5]], "relaxed_in": "r²SCAN", "starting_structure": "a calculated one from the Alexandria database"}, "values": {"sites": {"Sr": {"Vzz_1e21_V_per_m2": -4.33, "asymmetry": 0.07, "isotope": "87Sr", "quadrupole_coupling_size_MHz": 31.9, "highest_NQR_line_MHz": 5.32}, "Y": {"Vzz_1e21_V_per_m2": 4.17, "asymmetry": 0.0}, "Au": {"Vzz_1e21_V_per_m2": 6.59, "asymmetry": 0.58, "Vzz_axis": "along c", "isotope": "197Au", "quadrupole_coupling_size_MHz": 87.2, "highest_NQR_line_MHz": 46.0}}}, "ground_state": {"method": "r²SCAN", "program": "dft", "energy_above_hull_meV_per_atom": 98, "magnetic_order": "none"}, "notes_on_the_results": {"notes": ["By Löwdin's projections in the DFT code, Au's d orbitals hold 9.66 electrons, and dxy + dx²−y² − (dxz + dyz)/2 − dz² is −0.01, with z along the axis of Vzz. These counts move charge from anions to cations, so they compare only between sites with like neighbours, and to about 0.03 electron. A positive imbalance makes Vzz more positive, but uneven p orbitals, which aren't counted, often outweigh it.", "The gradient at Au is less sure than the known error says. Those of linear gold(I) were 11 to 38% too small, and those of square-planar gold(III) up to 1.9 mm/s off, most of all where the measured one is near zero.", "At Sr and Y, a coarser mesh of k-points may change the gradient by up to a quarter, or by 0.04 × 10²¹ V/m² where it is small."]}, "run_times": {"this_property": ["r²SCAN single point with electric field gradients (10 atoms, 1,300 k-points): 67 s on 4 vCPUs (Intel Xeon).", "r²SCAN single point with electric field gradients on a coarser k-mesh as a check (10 atoms, 648 k-points): 43 s on 4 vCPUs (Intel Xeon).", "r²SCAN single point (10 atoms, 300 k-points): 37 s on 4 vCPUs (Intel Xeon).", "Together these used 9.8 vCPU-minutes."]}}